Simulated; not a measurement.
{"series": "Crystals of M(C17H29)(CO)2H (C17H29 is CC(C)c1c[c-](C(C)C)c(C(C)C)c1C(C)C)", "what_changes": "the metal M, or the crystal's form", "about": "These values are gathered from the members' own records, and the series may have further members that aren't given here. A pair of members is compared in the methods that have both. The methods disagree on it if two put it in opposite orders, each by more than any stated margin, and it's otherwise too close to tell if one is within that margin. Signs are counted likewise. A percentage is null where the mean size is within the margin. Agreement between methods doesn't show that they're right.", "quantities": [{"quantity": "the static energy of sublimation, in kJ/mol", "methods_and_checks": ["Plane-wave PAW DFT in VASP 6.6.1, at 520 eV, without spin–orbit coupling. rev-vdW-DF2 relaxed the crystal, with its cell and in its starting symmetry unless a mode at Γ proved clearly unstable, and the free molecule. r²SCAN-D4, r²SCAN+rVV10 and, in all but the dearest crystals, PBE0-D4 are single points on those structures. The compound is taken to stay this crystal and to evaporate whole: melting, other crystal forms, the loss of a ligand and decomposition weren't calculated, so a value doesn't show that it can be sublimed. In a check against measurements, rev-vdW-DF2 met our marks for enthalpies and temperatures, but missed our mark for changes between like compounds. They're mostly halides, carbonyls, cyclopentadienyls and β-diketonates, with no amide or alkoxide. Some vibrations, single points and gases' shapes were redone after its first scores. On 69 measured crystals the enthalpy's mean error was 13% in rev-vdW-DF2, 13% in r²SCAN-D4, 19% in r²SCAN+rVV10 and 11% in PBE0-D4, with biases of +8%, +3%, +17% and +3%. Part of that is the measurements', as two of one compound differ by 13% on average, in the 39 that have several. In rev-vdW-DF2 the change between 92 like pairs was off by 14 kJ/mol (81% of its mean size), with the right sign in 40 of the 53 changes of 10 kJ/mol or more. On 29, the kelvins at which a measured pressure is reached were off by 8%, 12%, 8% and 12%, in that order of methods, and the pressures by a mean 1.0, 1.6, 1.0 and 1.7 powers of ten. For the 16 metal-organics, hypothetical packings included, log10 of the calculated pressure over the measured one averaged +1.2, +1.9, +0.1 and +2.4, and 9 M(acac)3's entropies of sublimation were 12 to 20% too high, which r²SCAN+rVV10's high enthalpies offset. Hypothetical packings were off by 24% in 25 enthalpies and 15% in 6 temperatures, in rev-vdW-DF2. The worst temperature, ZrBr4's, was off by -44%."], "members": [{"member": "Ru(C17H29)(CO)2H in C2/c, COD 4302623", "rev-vdW-DF2": 119.8, "r²SCAN-D4": 104.6, "r²SCAN+rVV10": 124.1, "PBE0-D4": 98.1}, {"member": "Os(C17H29)(CO)2H in C2/c, hypothetical, packed as its analogue in COD 4302623", "rev-vdW-DF2": 123.5, "r²SCAN-D4": 108.4, "r²SCAN+rVV10": 127.6, "PBE0-D4": 103.3}], "agreement": {"margin": 2.0, "all methods": {"on_each_member's_sign": {"agree": 2, "disagree": 0}, "on_each_pair's_order": {"agree": 1, "disagree": 0}}, "r²SCAN-D4 against rev-vdW-DF2": {"on_each_member's_sign": {"agree": 2, "disagree": 0}, "on_each_pair's_order": {"agree": 1, "disagree": 0}, "mean_difference": -15.1, "mean_absolute_difference_as_percent_of_the_mean_size": 12.5, "mean_absolute_difference_in_changes_between_members_as_percent_of_their_mean_size": 2.7}, "r²SCAN+rVV10 against rev-vdW-DF2": {"on_each_member's_sign": {"agree": 2, "disagree": 0}, "on_each_pair's_order": {"agree": 1, "disagree": 0}, "mean_difference": 4.2, "mean_absolute_difference_as_percent_of_the_mean_size": 3.5, "mean_absolute_difference_in_changes_between_members_as_percent_of_their_mean_size": 5.4}, "PBE0-D4 against rev-vdW-DF2": {"on_each_member's_sign": {"agree": 2, "disagree": 0}, "on_each_pair's_order": {"agree": 1, "disagree": 0}, "mean_difference": -21.0, "mean_absolute_difference_as_percent_of_the_mean_size": 17.2, "mean_absolute_difference_in_changes_between_members_as_percent_of_their_mean_size": 40.5}}}, {"quantity": "the temperature at which the crystal's vapour pressure is 133 Pa, in K", "methods_and_checks": ["Plane-wave PAW DFT in VASP 6.6.1, at 520 eV, without spin–orbit coupling. rev-vdW-DF2 relaxed the crystal, with its cell and in its starting symmetry unless a mode at Γ proved clearly unstable, and the free molecule. r²SCAN-D4, r²SCAN+rVV10 and, in all but the dearest crystals, PBE0-D4 are single points on those structures. The compound is taken to stay this crystal and to evaporate whole: melting, other crystal forms, the loss of a ligand and decomposition weren't calculated, so a value doesn't show that it can be sublimed. Every method shares rev-vdW-DF2's harmonic vibrations. The crystal has no thermal expansion or disorder, which overstates the entropy of sublimation and the pressure. The gas is ideal, with one conformer and any mirror image. Above its melting point the real pressure is the liquid's, which is lower. In a check against measurements, rev-vdW-DF2 met our marks for enthalpies and temperatures, but missed our mark for changes between like compounds. They're mostly halides, carbonyls, cyclopentadienyls and β-diketonates, with no amide or alkoxide. Some vibrations, single points and gases' shapes were redone after its first scores. On 69 measured crystals the enthalpy's mean error was 13% in rev-vdW-DF2, 13% in r²SCAN-D4, 19% in r²SCAN+rVV10 and 11% in PBE0-D4, with biases of +8%, +3%, +17% and +3%. Part of that is the measurements', as two of one compound differ by 13% on average, in the 39 that have several. In rev-vdW-DF2 the change between 92 like pairs was off by 14 kJ/mol (81% of its mean size), with the right sign in 40 of the 53 changes of 10 kJ/mol or more. On 29, the kelvins at which a measured pressure is reached were off by 8%, 12%, 8% and 12%, in that order of methods, and the pressures by a mean 1.0, 1.6, 1.0 and 1.7 powers of ten. For the 16 metal-organics, hypothetical packings included, log10 of the calculated pressure over the measured one averaged +1.2, +1.9, +0.1 and +2.4, and 9 M(acac)3's entropies of sublimation were 12 to 20% too high, which r²SCAN+rVV10's high enthalpies offset. Hypothetical packings were off by 24% in 25 enthalpies and 15% in 6 temperatures, in rev-vdW-DF2. The worst temperature, ZrBr4's, was off by -44%."], "members": [{"member": "Ru(C17H29)(CO)2H in C2/c, COD 4302623", "rev-vdW-DF2": 394.0, "r²SCAN-D4": 342.0, "r²SCAN+rVV10": 409.0, "PBE0-D4": 319.0}, {"member": "Os(C17H29)(CO)2H in C2/c, hypothetical, packed as its analogue in COD 4302623", "rev-vdW-DF2": 405.0, "r²SCAN-D4": 353.0, "r²SCAN+rVV10": 419.0, "PBE0-D4": 336.0}], "agreement": {"margin": 5.0, "all methods": {"on_each_member's_sign": {"agree": 2, "disagree": 0}, "on_each_pair's_order": {"agree": 1, "disagree": 0}}, "r²SCAN-D4 against rev-vdW-DF2": {"on_each_member's_sign": {"agree": 2, "disagree": 0}, "on_each_pair's_order": {"agree": 1, "disagree": 0}, "mean_difference": -52.0, "mean_absolute_difference_as_percent_of_the_mean_size": 13.0, "mean_absolute_difference_in_changes_between_members_as_percent_of_their_mean_size": 0.0}, "r²SCAN+rVV10 against rev-vdW-DF2": {"on_each_member's_sign": {"agree": 2, "disagree": 0}, "on_each_pair's_order": {"agree": 1, "disagree": 0}, "mean_difference": 14.5, "mean_absolute_difference_as_percent_of_the_mean_size": 3.6, "mean_absolute_difference_in_changes_between_members_as_percent_of_their_mean_size": 9.1}, "PBE0-D4 against rev-vdW-DF2": {"on_each_member's_sign": {"agree": 2, "disagree": 0}, "on_each_pair's_order": {"agree": 1, "disagree": 0}, "mean_difference": -72.0, "mean_absolute_difference_as_percent_of_the_mean_size": 18.0, "mean_absolute_difference_in_changes_between_members_as_percent_of_their_mean_size": 54.5}}}]}